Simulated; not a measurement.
{"formula": "BaSi4O9", "space_group": "P-6c2", "property": "point defect", "of": {"defect": "Fe on Si's site", "site": ["Si", "2c", "1/3", "2/3", 0]}, "method": {"name": "r²SCAN supercell at one k-point, searched from several starting structures in PBEsol, relaxed in VASP, given its energies by single points in our DFT code, corrected for its size, and set against HSE06's band edges", "program": "VASP 6.6.1 for the supercells' structures, with our DFT code for their energies, our DFT code for the band edges and the permittivity, and pydefect 0.10.1 for the correction", "known_error": "Twenty-nine levels of Ti to Cu, nearly all in tetrahedral semiconductors, were 0.2 eV from measured ones on average, but both in gaps of over 3.5 eV were 0.8 too high; formation energies were 0.5 eV off for Schottky and Frenkel pairs, nearly all in halides, and a like calculation of neutral oxygen vacancies was 0.8 eV off. All those tests but the oxygen vacancies' had VASP's energies for the supercells, and not our DFT code's. The cells weren't relaxed again in our DFT code, which would usually change the energies only slightly. A capture's relaxation and emission peak are more sensitive to that."}, "notes": ["Only the nearest neighbours are listed, so longer bonds may be left out. An element's sites are numbered in the order in which the structure lists them. HSE06 often makes so wide a gap too narrow, by a few tenths of an eV or, in the widest, by over 2 eV, so levels may lie further from one edge or both than is given, and one just inside the true gap may be missed. The edges' error also passes into the formation energies of charged states, and of those with a shallow or localised carrier.", "The remaining notes are on the crystal's structure and ground state.", "The gap in r²SCAN is typically 20 to 30% too narrow, by our tests."], "caution": "Some of these results are doubtful; see the notes after them.", "structure": {"cell": {"a": 6.511, "c": 9.376}, "sites": [["Ba", "2a", 0, 0, 0], ["Si", "2c", "1/3", "2/3", 0], ["Si", "6k", 0.4544, 0.0328, 0.25], ["O", "6k", 0.4024, 0.2567, 0.25], ["O", "12l", 0.1102, 0.4395, 0.107]], "relaxed_in": "r²SCAN", "starting_structure": "a calculated one from the Materials Project"}, "values": {"host_band_gap_eV": 6.19, "stable_charges": [1, 0, -1, -2], "transition_levels": [{"charges": "+1/0", "above_valence_band_eV": 1.48, "below_conduction_band_eV": 4.71}, {"charges": "0/-1", "above_valence_band_eV": 2.39, "below_conduction_band_eV": 3.8}, {"charges": "-1/-2", "above_valence_band_eV": 5.73, "below_conduction_band_eV": 0.46}], "formation_energy_with_fermi_level_at_valence_band_top_eV": {"+1": -0.37, "0": 1.11, "-1": 3.5, "-2": 9.23}, "formation_energy_with_fermi_level_in_mid_gap_eV": 0.41, "growth_for_these_energies": {"favours_the_defect": "most", "chemical_potentials_from_elements_at_0_K_eV": {"Fe": -2.57, "Si": -6.86}, "in_equilibrium_with": ["the phases into which the crystal would decompose, in its place", "O₂ gas at 1000 K and 1 bar", "solid BaSi₂O₅ from the Materials Project", "solid Fe₂O₃ from the Materials Project"]}, "unpaired_electrons": {"+1": 3, "0": 2, "-1": 5, "-2": 4}, "capture_of_a_carrier": {"charge_before": 1, "captures": "electron", "zero_phonon_line_eV": 4.71, "relaxation_energy_eV": 0.75, "mean_phonon_energy_meV": 106, "huang_rhys_factor": null, "classical_barrier_to_nonradiative_capture_eV": null, "emission_peak_if_radiative_eV": 3.96, "emission_width_at_300_K_eV": 0.68}}, "ground_state": {"method": "r²SCAN", "program": "our DFT code", "energy_above_hull_meV_per_atom": 9, "magnetic_order": "none"}, "notes_on_the_results": {"notes": ["Charges from +2 to −4 were calculated, in a supercell of 84 atoms whose images lie 11.3 Å apart. There, at one mean-value k-point, away from Γ, VASP relaxed 87 defect structures with PBEsol, and then, with r²SCAN, the best at each charge that the defect held. A relaxation stops, often at its first step in the second functional, once it is predicted to gain under 4 meV more in the first or 8 meV in the second, and that gain is counted. One that runs out of steps may have up to 50 meV left. The size correction (after Kumagai and Oba) uses a static permittivity of 7.6 to 8.3 by axis. Each of two sites of Si had its own search through the charges. The numbers here are for the site Si1, on which the defect costs least in r²SCAN, to within 0.05 eV, at a charge of 0.", "Aligned by the mean electrostatic potential, HSE06's valence-band top lies 0.87 eV below r²SCAN's, and its conduction-band bottom 0.32 eV above r²SCAN's, whose gap is 5.00 eV with the supercell's settings. Unless it is said below, a deep level stays put while those edges move, so its depth changes by that edge's shift.", "The formation energies and levels are from single points in our DFT code with r²SCAN, at the same k-point, on the structures that VASP relaxed: the perfect cell's and the defect's at charges of +2, +1, 0, −1 and −2. The elements' energies are our DFT code's too, as the chemical potentials are. The structures, the spins, the orbitals that decide which states count and the relaxation that follows a capture are VASP's. So are r²SCAN's own gap and band edges above. Any other structure's energy is VASP's, plus the two codes' difference at the nearest of those charges.", "With r²SCAN, VASP also ran the states that are stable or nearly so in a larger supercell, of 224 atoms whose images lie 14.7 Å apart, but not every run there finished and came to rest. So they all keep the first cell's energies.", "At a charge of −2, with four unpaired electrons and 94% of the atoms' spin on one Fe, it has 6 O at 2.05 Å, where Si had 6 O at 1.78 Å. At a charge of −1, with five unpaired electrons and 87% of the atoms' spin on one Fe, it has 6 O at 1.96 Å, where Si had 6 O at 1.78 Å. At a charge of 0, with two unpaired electrons and 93% of the atoms' spin on one Fe, it has 6 O at 1.86 Å, where Si had 6 O at 1.78 Å. At a charge of +1, with three unpaired electrons and 86% of the atoms' spin on one Fe, it has 6 O at 1.83 Å, where Si had 6 O at 1.78 Å.", "These energies put the crystal 9 meV per atom above its competing phases of other formulas, which is within the functional's error, so it is taken as level with them, which narrows the chemical potentials' range or fixes them.", "At a charge of +1 the defect can capture an electron from the conduction-band bottom, which frees 4.71 eV. The atoms then move, by 1.4 amu^½ Å in mass-weighted distance, and give 0.75 eV to phonons, so the emission peaks at 3.96 eV. Of that relaxation, 0.44 eV is the correction for the cell's size, mostly for the ions' polarisation beyond it. The motion and its forces are only those within the cell. By the forces that set off that motion, the phonons' mean energy is 106 meV. That makes the band 0.66 eV wide at half its height in the cold, and 0.68 eV at 300 K. The classical barrier to capture and the Huang–Rhys factor are too sensitive to the small forces that were left on the initial structure to be given. Any error in HSE06's gap passes into these energies. Stiff modes rule the phonons' mean energy, so a Huang–Rhys factor made from it would be a lower bound. This isn't the light of a transition within Fe's own d or f shells, which wasn't calculated. In our tests in GaN, this method's emission peaks were 0.15 to 0.9 eV too low.", "At a charge of +2 at least one starting structure didn't settle, or rearranged the whole cell, and is left out. Where Fe has a partly filled d or f shell, its levels are less sure, since r²SCAN misplaces such a shell.", "The levels on the other site are only for information, and are from r²SCAN's energies, counted from HSE06's valence-band top. On Si2 it costs 0.26 eV more in mid-gap, and has (+1/0) at 1.10 eV; (0/−1) at 1.98 eV; (−1/−2) at 5.10 eV.", "With the Fermi level at the valence-band top, the formation energy is 1.24 eV at a charge of +2. By these runs that charge is never stable, and in a larger cell the defect may not keep it.", "O₂ is taken as no richer than at 1000 K and 1 bar, and all else is at 0 K. With the Fermi level less than 0.37 eV above the valence-band top, or less than 2.69 eV below the conduction-band bottom, its energy is below zero, so it would form until it had pushed the Fermi level back."]}, "run_times": {"this_property": ["Our DFT code, r²SCAN single point, 7 runs: from 16 s (28 atoms, 48 k-points) to 3.6 min (84 atoms, 1 k-point, spin-polarised, charged cell) on 4 vCPUs (Intel Xeon), summing to 9.9 min.", "Our DFT code, HSE06 single point with band energies (28 atoms, 18 k-points, bands at 2 k-points): 70 s on 16 vCPUs (AMD EPYC).", "Our DFT code, r²SCAN single point with band energies (28 atoms, 75 k-points, bands at 4 k-points): 17 s on 4 vCPUs (AMD EPYC).", "Our DFT code, r²SCAN DFPT Γ-point phonons, permittivity and Born charges with their ground state (28 atoms, 48 k-points, further k-points of its own for the field's response): 5 s on one H100 GPU.", "pydefect, finite-size charge corrections, 83 runs: 2 to 4 s each on 4 vCPUs, summing to 3.2 min.", "Its runs, timed or not, include those on the perfect crystal, and any on an element, but not those behind its hull of competing phases."]}}